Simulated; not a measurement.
{"formula": "SrAu2F8", "space_group": "I422", "property": "dielectric response", "method": {"name": "r²SCAN perturbation theory, at 0 K", "program": "dft", "known_error": "In our tests against measurements, in r²SCAN, electronic permittivities under 5, in transition metals' compounds, were typically 10% off (4 crystals), and static ones under 20 were 4% off (85, mostly measured at room temperature)."}, "notes": ["The indices and the reflectance, at normal incidence, hold well below the gap and above the vibrations, and the polarisability is by Clausius and Mossotti's relation. A single permittivity is a mean over directions, and the single index and the reflectance follow from the mean electronic permittivity. The principal indices are listed lowest first, and the birefringence is their spread.", "Tensors have x along a and y in the plane of a and b, and a Born tensor is that of the atom at its site's listed position, with a row for each direction of the field.", "The listed frequencies are harmonic, at Γ and transverse, with each degenerate set given once. Stability away from Γ wasn't calculated.", "The static permittivity is for a cell that keeps its shape, so it leaves out any part from a piezoelectric strain.", "The values leave out spin–orbit coupling.", "The remaining notes are on the crystal's structure and ground state.", "In our tests on compounds of Rh, Ir, Pd, Pt or Au with oxygen or a halogen, the gap in r²SCAN was typically 30 to 50% narrower than HSE06's, which may itself be too wide."], "caution": "The crystal's structure or ground state is in some doubt; see the notes after the results.", "values": {"static_permittivity": 4.36, "electronic_permittivity": 2.41, "ionic_permittivity": 1.95, "refractive_index": 1.55, "principal_refractive_indices": [1.536, 1.536, 1.584], "birefringence": 0.048, "reflectance_below_the_gap": 0.047, "electronic_polarisability_Å3_per_formula_unit": 13.9, "static_permittivity_tensor": [[4.2, 0, 0], [0, 4.2, 0], [0, 0, 4.69]], "electronic_permittivity_tensor": [[2.36, 0, 0], [0, 2.36, 0], [0, 0, 2.51]], "born_charges_e": [{"site": "Sr", "mean": 2.7, "tensor": [[2.48, 0, 0], [0, 2.48, 0], [0, 0, 3.14]]}, {"site": "Au", "mean": 2.23, "tensor": [[2.12, 0.77, 0], [0.77, 2.12, 0], [0, 0, 2.46]]}, {"site": "F", "mean": -0.9, "tensor": [[-0.68, 0.33, -0.27], [0.24, -1.0, 0.56], [-0.19, 0.57, -1.01]]}], "infrared_active_frequencies_cm-1": [79, 82, 119, 135, 160, 203, 239, 249, 266, 548, 576, 580], "permittivity_that_each_adds": [0.24, 0.07, 0.3, 0.18, 0.2, 0.23, 0.04, 0.15, 0.19, 0.01, 0.19, 0.15], "other_optical_frequencies_cm-1": [45, 140, 204, 217, 234, 259, 269, 572, 579, 582], "highest_polar_longitudinal_frequency_cm-1": 633}, "structure": {"cell": {"a": 5.729, "c": 11.086}, "sites": [["Sr", "2a", 0, 0, 0], ["Au", "4d", 0, 0.5, 0.25], ["F", "16k", 0.164, 0.3244, 0.8726]], "relaxed_in": "r²SCAN", "starting_structure": "a calculated one, made by putting other elements into a structure from the Materials Project or the Crystallography Open Database and relaxing it with the learned potential PET-OMat"}, "ground_state": {"method": "r²SCAN", "program": "dft", "energy_above_hull_meV_per_atom": 7, "magnetic_order": "none"}, "notes_on_the_results": {"notes": ["Of the 1.95 that the ions add to the mean permittivity, 0.30 comes from the vibration at 119 cm⁻¹ (kinetic energy 58% Sr and 36% F), 0.24 from that at 79 cm⁻¹ (51% F and 39% Au) and 0.23 from that at 203 cm⁻¹ (67% F and 28% Sr). The polar vibrations' mean frequency, weighted by what each adds and taken over inverse squares, is 140 cm⁻¹.", "The lowest optical vibration's kinetic energy is 66% Au and 34% F, and the highest one's 100% F.", "The remaining notes are on the crystal's structure and ground state.", "The crystal lies 7 meV per atom above another structure of this formula, one built by analogy with a form of BaAu₂F₈, in space group I-4."]}, "run_times": {"this_property": ["r²SCAN DFPT Γ-point phonons, permittivity and Born charges with their ground state (11 atoms, 75 k-points, further k-points of its own for the field's response): 22 s on 16 vCPUs (AMD EPYC)."]}}